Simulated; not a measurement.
{"formula": "Li6MnS4", "space_group": "P4_2/nmc", "property": "refractive index and optical absorption", "method": {"name": "r²SCAN by independent particles, moved to HSE06's gap, without excitons, local fields, phonons or spin–orbit coupling", "program": "dft", "known_error": "We have no test on magnets, and in our tests on 54 other crystals with direct gaps over 1.2 eV, it missed the refractive index measured below the gap by 3% on average."}, "notes": ["In a magnet one shift for all transitions is crude, and those within an ion's own shell, which colour many such crystals, are missing.", "The onsets share the error of HSE06's gap. In our tests on eight chalcogenides of divalent manganese, HSE06 missed the measured gap by 0.3 eV on average, and was about 1 eV too narrow in the one oxide.", "The remaining notes are on the crystal's structure and ground state.", "r²SCAN can choose the wrong magnetic order, or give one to a crystal that really has none."], "caution": "Some of these results are doubtful; see the notes after them.", "structure": {"origin_choice": 2, "cell": {"a": 8.023, "c": 5.772}, "sites": [["Li", "4d", 0.25, 0.25, 0.2143], ["Li", "8f", 0.5234, 0.4766, 0.25], ["Mn", "2a", 0.75, 0.25, 0.75], ["S", "8g", 0.25, 0.0074, 0.4679]], "relaxed_in": "r²SCAN", "starting_structure": "a calculated one from the Materials Project"}, "values": {"refractive_index_at_long_wavelengths": 1.97, "electronic_permittivity": 3.86, "refractive_index_at_589_nm": 2.02, "refractive_index_at_589_nm_by_polarisation": {"across c": 2.03, "along c": 2.0}, "birefringence_at_long_wavelengths": 0.033, "birefringence_at_589_nm": 0.039, "abbe_number": 25, "onset_of_direct_absorption_at_1_per_μm_eV": 4.24, "onset_above_band_gap_eV": 0.38, "onset_of_direct_absorption_at_10_per_μm_eV": 5.33, "direct_absorption_at_589_nm_per_μm": 0, "efficiency_of_an_ideal_solar_cell_0.5_μm_thick_by_direct_absorption_percent": 0.0}, "ground_state": {"method": "r²SCAN", "program": "dft", "energy_above_hull_meV_per_atom": 11, "magnetic_order": "antiferromagnetic"}, "notes_on_the_results": {"notes": ["Every transition is moved up by 0.99 eV, which makes the least direct gap 3.87 eV, as in HSE06. That is also its band gap.", "The transition across r²SCAN's least direct gap is forbidden or nearly so: its Kane energy 2|p|²/m is under 0.01 eV. The first transition at that point whose mean Kane energy is 1 eV or more lies 1.08 eV higher.", "Direct absorption that is under 1 per μm, but can still matter in a thick piece, begins at the least direct gap of 3.87 eV.", "Some polarisation reaches 1 per μm at 4.23 eV, and at 4.39 eV all of them do, a spread of 0.16 eV. By axis, it is first reached at 4.24 eV across c and 4.39 eV along c.", "Up to 11 eV, the mean ε₂, smoothed by 0.1 eV, has peaks of 0.74 at 4.7 eV, 4.7 at 5.9 eV and 8.1 at 8.3 eV.", "The order of its spins splits polarisations that the given structure makes alike, so the spread of the onsets is unsure, and the birefringence may owe something to that order.", "The remaining notes are on the crystal's structure and ground state.", "Learned potentials relaxed some other structures of this formula and put them higher, and DFT didn't calculate them, so one may still be lower.", "Without a U, the gap in r²SCAN of a compound with moments on an open d shell can be several times too narrow."]}, "run_times": {"this_property": ["HSE06 single point with band energies (44 atoms, 12 k-points, bands at 4 k-points, spin-polarised): 56 s on 32 vCPUs (Intel Xeon).", "r²SCAN single point with independent-particle optics (44 atoms, 64 k-points, 283 bands, k·p interpolation between the k-points, spin-polarised): 5.8 min on 16 vCPUs (Intel Xeon).", "r²SCAN single point with independent-particle optics (44 atoms, 64 k-points, 1 k-point for the optics, 94 empty bands, spin-polarised): 88 s on 16 vCPUs (Intel Xeon).", "Together these used 2.4 vCPU-hours."]}}